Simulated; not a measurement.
{"material": "Bi(0001) on MoSi₂(110) (molybdenum disilicide structure)", "family": "metal films on silicides and a germanide", "design": {"metal": "Bi(0001)", "substrate": "MoSi2(110)"}, "interface": "Bi(0001) on MoSi₂(110) (molybdenum disilicide structure)", "metal_structure": "α-arsenic", "model": "A clean film on a clean face, at 0 K. It is strained to a common cell with at least six of its atoms to a layer, and never to a smaller one or a multiple of that, even where the two lattices match, so it usually meets the face at many different sites. The work of adhesion is the work to part them, or twice the metal's surface energy if that is less. The contact angle follows from it by the Young–Dupré equation.", "method": "r²SCAN+rVV10 with PAW at 450 eV, in the DFT code. The learned potential PET-MAD searched for the face's reconstruction and the film's placing, and DFT relaxed the lowest that it found, with the ceramic's lower half held and the film's outer layers rigid. There is no dipole correction. Each material's crystal and surface energy, and an insulator's band edges, were calculated once beforehand, and aren't among this design's timed runs.", "check_against_measurements": {"summary": "No measurement of wetting was found for these crystals, so the values are unchecked. On insulating oxides and halides, the same method's changes were 0.73 J/m² off, against 0.84 for predicting none.", "properties": {}}, "warnings": ["There is no spin–orbit coupling, which weakens the bonds of metallic bismuth, and lowers the conduction edge of a compound of lead or bismuth."], "caution": "Some of these results are doubtful; see the notes after them.", "work_of_adhesion_J_per_m2": 0.62, "work_to_part_J_per_m2": 1.08, "work_to_part_before_sides_relax_J_per_m2": 1.39, "work_to_part_by_PET_MAD_J_per_m2": 0.71, "given_back_as_sides_relax_J_per_m2": {"film": 0.27, "ceramic": 0.03}, "contact_angle_degrees": 0, "metal_surface_energy_J_per_m2": 0.31, "ceramic_surface_energy_mean_of_both_faces_J_per_m2": 2.56, "first_layer_above_highest_ceramic_atom_angstrom": 2.59, "first_layer_to_nearest_ceramic_atom": {"Bi–Mo": {"least_angstrom": 2.83, "mean_angstrom": 2.91, "film_atoms": 7, "film_atoms_near_the_least": 7, "near_means_within_angstrom": 0.35}, "Bi–Si": {"least_angstrom": 3.01, "mean_angstrom": 3.34, "film_atoms": 7, "film_atoms_near_the_least": 3, "near_means_within_angstrom": 0.35}}, "in_the_top_angstrom_of_a_cell_of_the_bare_face": "2 Si and 1 Mo", "area_angstrom2": 123.6, "film_principal_strains": [0.0001, -0.0024], "angle_as_laid_between_film_shortest_in_plane_bond_and_face_shortest_repeat_degrees": 21.7, "k_mesh": [3, 3, 1], "crystals": ["MoSi₂ is indexed in I4/mmm, with a = 3.197 Å, c = 7.811 Å, as DFT relaxed it. It started from the Crystallography Open Database's entry 1010282, which PET-MAD relaxed first.", "Bi is indexed in R-3m, with a = 4.521 Å, c = 12.034 Å, as DFT relaxed it. It started from the Crystallography Open Database's entry 9009658, which PET-MAD relaxed first."], "structure_relaxed_by_PET_MAD": {"cell_angstrom": [[9.009, 7.826, 0.0], [-11.29, 3.913, 0.0], [0.0, 0.0, 30.31]], "elements": ["Mo", "Mo", "Mo", "Mo", "Mo", "Mo", "Mo", "Si", "Si", "Si", "Si", "Si", "Si", "Si", "Si", "Si", "Si", "Si", "Si", "Si", "Si", "Mo", "Mo", "Mo", "Mo", "Mo", "Mo", "Mo", "Si", "Si", "Si", "Si", "Si", "Si", "Si", "Si", "Si", "Si", "Si", "Si", "Si", "Si", "Mo", "Mo", "Mo", "Mo", "Mo", "Mo", "Mo", "Si", "Si", "Si", "Si", "Si", "Si", "Si", "Si", "Si", "Si", "Si", "Si", "Si", "Si", "Mo", "Mo", "Mo", "Mo", "Mo", "Mo", "Mo", "Si", "Si", "Si", "Si", "Si", "Si", "Si", "Si", "Si", "Si", "Si", "Si", "Si", "Si", "Bi", "Bi", "Bi", "Bi", "Bi", "Bi", "Bi", "Bi", "Bi", "Bi", "Bi", "Bi", "Bi", "Bi", "Bi", "Bi", "Bi", "Bi", "Bi", "Bi", "Bi", "Bi", "Bi", "Bi", "Bi", "Bi", "Bi", "Bi", "Bi", "Bi", "Bi", "Bi", "Bi", "Bi", "Bi", "Bi", "Bi", "Bi", "Bi", "Bi", "Bi", "Bi"], "positions_angstrom": [[-3.395, 5.869, 5.577], [-1.147, 9.782, 5.577], [1.118, 5.869, 5.577], [-5.643, 1.956, 5.577], [-7.908, 5.869, 5.577], [5.63, 5.869, 5.577], [-1.13, 1.956, 5.577], [-1.127, 7.182, 5.5], [-7.888, 3.269, 5.5], [3.385, 7.182, 5.5], [-3.375, 3.269, 5.5], [-5.64, 7.182, 5.5], [7.898, 7.182, 5.5], [1.137, 3.269, 5.5], [-5.665, 4.557, 5.5], [-3.417, 8.47, 5.5], [-1.153, 4.557, 5.5], [1.095, 8.47, 5.5], [-10.178, 4.557, 5.5], [3.36, 4.557, 5.5], [5.608, 8.47, 5.5], [-6.777, 3.913, 7.746], [-4.529, 7.826, 7.746], [-2.264, 3.913, 7.746], [-0.016, 7.826, 7.746], [0.0, 0.0, 7.746], [2.248, 3.913, 7.746], [4.496, 7.826, 7.746], [-4.511, 5.224, 7.746], [-2.263, 9.137, 7.746], [0.002, 5.224, 7.746], [2.25, 9.137, 7.746], [-9.023, 5.224, 7.746], [4.515, 5.224, 7.746], [-2.246, 1.312, 7.746], [-2.283, 6.514, 7.746], [-0.035, 10.427, 7.746], [2.23, 6.514, 7.746], [-4.531, 2.601, 7.746], [-6.796, 6.514, 7.746], [6.742, 6.514, 7.746], [-0.018, 2.601, 7.746], [-3.396, 5.872, 10.001], [-1.148, 9.789, 9.998], [1.117, 5.867, 9.993], [-5.645, 1.952, 9.997], [-7.911, 5.869, 10.012], [5.628, 5.863, 9.999], [-1.134, 1.958, 9.998], [-1.128, 7.187, 10.019], [-7.885, 3.27, 10.026], [3.378, 7.175, 10.014], [-3.383, 3.27, 10.021], [-5.634, 7.184, 9.987], [7.884, 7.178, 10.016], [1.137, 3.27, 10.032], [-5.662, 4.555, 10.036], [-3.4, 8.48, 10.016], [-1.156, 4.554, 10.005], [1.1, 8.473, 10.029], [-10.18, 4.561, 10.003], [3.36, 4.559, 10.035], [5.614, 8.47, 10.01], [-6.778, 3.919, 12.214], [-4.497, 7.829, 12.206], [-2.268, 3.911, 12.201], [-0.009, 7.832, 12.207], [-2.307, 11.748, 12.21], [2.253, 3.901, 12.219], [4.494, 7.798, 12.211], [-4.493, 5.234, 12.27], [-2.229, 9.158, 12.27], [-0.009, 5.221, 12.207], [2.277, 9.138, 12.264], [-9.056, 5.208, 12.243], [4.537, 5.2, 12.262], [-2.27, 1.328, 12.246], [-2.26, 6.502, 12.24], [-0.042, 10.454, 12.248], [2.218, 6.505, 12.253], [-4.545, 2.588, 12.254], [-6.737, 6.536, 12.198], [6.741, 6.502, 12.258], [-0.04, 2.613, 12.255], [4.85, 11.193, 15.106], [1.32, 13.782, 14.89], [0.668, 9.507, 15.067], [-2.307, 16.844, 14.996], [-2.706, 12.138, 15.02], [5.094, 15.666, 15.006], [-6.967, 11.074, 14.994], [3.874, 13.562, 16.799], [0.491, 16.544, 16.227], [-0.283, 11.899, 16.81], [7.798, 15.356, 16.5], [-3.749, 14.595, 16.573], [-4.533, 10.319, 16.675], [3.177, 9.222, 16.883], [6.471, 13.24, 19.186], [2.919, 16.035, 19.186], [2.284, 11.563, 19.186], [1.649, 7.091, 19.186], [-1.267, 14.358, 19.186], [-1.903, 9.886, 19.186], [-5.454, 12.681, 19.186], [4.864, 11.19, 20.799], [1.312, 13.985, 20.799], [0.677, 9.513, 20.799], [-2.24, 16.78, 20.799], [-2.875, 12.308, 20.799], [5.499, 15.662, 20.799], [-7.062, 10.631, 20.799], [3.891, 13.612, 23.197], [0.34, 16.407, 23.197], [-0.295, 11.936, 23.197], [8.078, 15.289, 23.197], [-3.847, 14.73, 23.197], [-4.482, 10.259, 23.197], [3.256, 9.141, 23.197], [6.471, 13.24, 24.81], [2.919, 16.035, 24.81], [2.284, 11.563, 24.81], [1.649, 7.091, 24.81], [-1.267, 14.358, 24.81], [-1.903, 9.886, 24.81], [-5.454, 12.681, 24.81]]}, "structure_relaxed_by_DFT": {"cell_angstrom": [[9.009, 7.826, 0.0], [-11.29, 3.913, 0.0], [0.0, 0.0, 30.31]], "elements": ["Mo", "Mo", "Mo", "Mo", "Mo", "Mo", "Mo", "Si", "Si", "Si", "Si", "Si", "Si", "Si", "Si", "Si", "Si", "Si", "Si", "Si", "Si", "Mo", "Mo", "Mo", "Mo", "Mo", "Mo", "Mo", "Si", "Si", "Si", "Si", "Si", "Si", "Si", "Si", "Si", "Si", "Si", "Si", "Si", "Si", "Mo", "Mo", "Mo", "Mo", "Mo", "Mo", "Mo", "Si", "Si", "Si", "Si", "Si", "Si", "Si", "Si", "Si", "Si", "Si", "Si", "Si", "Si", "Mo", "Mo", "Mo", "Mo", "Mo", "Mo", "Mo", "Si", "Si", "Si", "Si", "Si", "Si", "Si", "Si", "Si", "Si", "Si", "Si", "Si", "Si", "Bi", "Bi", "Bi", "Bi", "Bi", "Bi", "Bi", "Bi", "Bi", "Bi", "Bi", "Bi", "Bi", "Bi", "Bi", "Bi", "Bi", "Bi", "Bi", "Bi", "Bi", "Bi", "Bi", "Bi", "Bi", "Bi", "Bi", "Bi", "Bi", "Bi", "Bi", "Bi", "Bi", "Bi", "Bi", "Bi", "Bi", "Bi", "Bi", "Bi", "Bi", "Bi"], "positions_angstrom": [[-3.395, 5.869, 5.577], [-1.147, 9.782, 5.577], [1.118, 5.869, 5.577], [-5.643, 1.956, 5.577], [-7.908, 5.869, 5.577], [5.63, 5.869, 5.577], [-1.13, 1.956, 5.577], [-1.127, 7.182, 5.5], [-7.888, 3.269, 5.5], [3.385, 7.182, 5.5], [-3.375, 3.269, 5.5], [-5.64, 7.182, 5.5], [7.898, 7.182, 5.5], [1.137, 3.269, 5.5], [-5.665, 4.557, 5.5], [-3.417, 8.47, 5.5], [-1.153, 4.557, 5.5], [1.095, 8.47, 5.5], [-10.178, 4.557, 5.5], [3.36, 4.557, 5.5], [5.608, 8.47, 5.5], [-6.777, 3.913, 7.746], [-4.529, 7.826, 7.746], [-2.264, 3.913, 7.746], [-0.016, 7.826, 7.746], [0.0, 0.0, 7.746], [2.248, 3.913, 7.746], [4.496, 7.826, 7.746], [-4.511, 5.224, 7.746], [-2.263, 9.137, 7.746], [0.002, 5.224, 7.746], [2.25, 9.137, 7.746], [-9.023, 5.224, 7.746], [4.515, 5.224, 7.746], [-2.246, 1.312, 7.746], [-2.283, 6.514, 7.746], [-0.035, 10.427, 7.746], [2.23, 6.514, 7.746], [-4.531, 2.601, 7.746], [-6.796, 6.514, 7.746], [6.742, 6.514, 7.746], [-0.018, 2.601, 7.746], [-3.391, 5.866, 10.002], [-1.151, 9.789, 9.995], [1.118, 5.881, 9.982], [-5.642, 1.966, 10.016], [-7.91, 5.866, 9.986], [5.636, 5.86, 9.989], [-1.143, 1.958, 9.998], [-1.126, 7.185, 10.012], [-7.889, 3.275, 10.034], [3.387, 7.184, 10.03], [-3.384, 3.266, 10.042], [-5.634, 7.172, 10.01], [7.88, 7.181, 10.025], [1.121, 3.269, 9.996], [-5.665, 4.559, 10.044], [-3.404, 8.472, 10.02], [-1.146, 4.562, 10.045], [1.107, 8.484, 10.035], [-10.183, 4.558, 9.999], [3.375, 4.566, 9.993], [5.605, 8.469, 10.033], [-6.819, 3.954, 12.242], [-4.504, 7.804, 12.209], [-2.218, 3.941, 12.249], [-0.001, 7.865, 12.219], [-2.318, 11.737, 12.21], [2.255, 3.905, 12.14], [4.493, 7.782, 12.227], [-4.476, 5.199, 12.274], [-2.251, 9.154, 12.26], [0.063, 5.274, 12.271], [2.275, 9.174, 12.298], [-9.084, 5.255, 12.214], [4.538, 5.164, 12.238], [-2.275, 1.333, 12.269], [-2.248, 6.522, 12.241], [-0.071, 10.467, 12.248], [2.219, 6.51, 12.239], [-4.555, 2.59, 12.393], [-6.787, 6.533, 12.221], [6.728, 6.478, 12.266], [-0.013, 2.598, 12.235], [4.57, 10.495, 15.273], [1.344, 12.796, 14.932], [0.236, 8.394, 15.044], [-3.284, 16.07, 14.928], [-2.798, 11.734, 15.035], [4.842, 15.27, 15.027], [-7.078, 10.522, 14.922], [3.701, 13.014, 16.801], [-0.033, 15.719, 14.965], [-0.367, 10.921, 16.629], [7.324, 14.55, 16.656], [-4.098, 13.878, 16.831], [-4.665, 9.934, 16.654], [2.792, 8.5, 16.801], [6.152, 12.575, 19.202], [2.6, 15.37, 19.202], [1.965, 10.898, 19.202], [1.33, 6.426, 19.202], [-1.586, 13.693, 19.202], [-2.222, 9.221, 19.202], [-5.773, 12.016, 19.202], [4.544, 10.525, 20.815], [0.993, 13.32, 20.815], [0.358, 8.848, 20.815], [-2.559, 16.115, 20.815], [-3.194, 11.643, 20.815], [5.18, 14.997, 20.815], [-7.381, 9.966, 20.815], [3.572, 12.947, 23.214], [0.021, 15.742, 23.214], [-0.614, 11.27, 23.214], [7.759, 14.624, 23.214], [-4.166, 14.065, 23.214], [-4.801, 9.594, 23.214], [2.937, 8.476, 23.214], [6.152, 12.575, 24.826], [2.6, 15.37, 24.826], [1.965, 10.898, 24.826], [1.33, 6.426, 24.826], [-1.586, 13.693, 24.826], [-2.222, 9.221, 24.826], [-5.773, 12.016, 24.826]]}, "work_of_adhesion_is_capped": "The calculated work to part is larger than the metal's own work of cohesion, so the work of adhesion is the latter. The work to part is the interface's, and a margin of under about 0.1 J/m² doesn't settle which would break first.", "notes_on_the_results": {"warnings": ["The first layer's atoms have moved sideways against one another by 0.5 Å in rms, so that layer has turned or rearranged under the rest of the film, and the results are for that structure. In PET-MAD this placing takes 0.71 J/m² to part, against a median of 0.71 for all 16.", "Relaxed from where they part, the two sides would give 1.24 J/m². The work to part is less, since a side lies lower when it's relaxed as it was first made."]}, "run_times": ["search of a film's placings with PET-MAD (126 atoms): 89 s on 16 vCPUs (AMD EPYC).", "r²SCAN+rVV10 relaxation of a slab, 5 runs (42 to 126 atoms): 40 to 2,372 s each on 16 vCPUs (AMD EPYC)."]}